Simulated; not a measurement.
{"formula": "Sc2RuPtGa4", "space_group": "Amm2", "property": "relaxed structure and formation energy", "method": {"name": "r²SCAN", "program": "dft", "known_error": "On alloys and other crystals with few anions or none in our tests, it missed measured formation enthalpies by 0.05 eV per atom and volumes by 1.5% on average. Its competing phases and elements may have used any of our builds. Put on one zero, their energies agreed within 0.13 meV per atom in nine of ten, but about one magnetic run in fifty ended in another state."}, "notes": ["A learned potential took the relaxation's first steps, and DFT finished it. No distortion of lower symmetry was looked for, except any that an order of spins or orbitals brings, so the crystal may be unstable against one.", "The values with spin–orbit coupling rest on a further run, with no atom moved. All the others leave it out.", "The hull is built from a list of measured and predicted phases of these elements, in the same method. Most of those were relaxed by a learned potential and then loosely by DFT, which in a few left the potential's cell as it was.", "In our tests the cohesive energies of 22 transition metals missed by 0.4 eV per atom on average, and a compound carries its elements' errors in proportion.", "The states at the Fermi level are averaged over about 0.1 eV.", "A label such as Sc1 counts that element's sites, in the structure's order.", "The formation energy is relative to hcp Sc (ferromagnetic in r²SCAN, unlike the real metal; the moments lower that metal by about 40 meV per Sc atom), hcp Ru, fcc Pt and α-Ga.", "Our list of phases has no other structure of this formula, so none was compared."], "structure": {"cell": {"a": 6.566, "b": 4.221, "c": 9.69}, "sites": [["Sc", "2a", 0, 0, 0], ["Sc", "2b", 0.5, 0, 0.1635], ["Ru", "2a", 0, 0, 0.2805], ["Pt", "2b", 0.5, 0, 0.8761], ["Ga", "4c", 0.1976, 0, 0.7091], ["Ga", "4c", 0.2981, 0, 0.4459]], "relaxed_in": "r²SCAN", "before_relaxation": {"source": "a calculated one from the Open Quantum Materials Database", "space_group": "Amm2", "cell": {"a": 6.632, "b": 4.231, "c": 9.781}, "sites": [["Sc", "2a", 0, 0, 0], ["Sc", "2b", 0.5, 0, 0.162], ["Ru", "2a", 0, 0, 0.2825], ["Pt", "2b", 0.5, 0, 0.8749], ["Ga", "4c", 0.1982, 0, 0.7091], ["Ga", "4c", 0.2971, 0, 0.4474]]}}, "values": {"formation_energy_eV_per_atom": -0.749, "energy_above_hull_meV_per_atom": 60, "cohesive_energy_eV_per_atom": 4.67, "band_gap_eV": 0.0, "states_at_fermi_level_per_eV_per_atom": 0.62, "unenhanced_sommerfeld_coefficient_mJ_per_K2_per_mol_of_atoms": 1.46, "density_g_per_cm3": 8.22, "volume_Å3_per_atom": 16.79, "magnetic_order": "none", "formation_energy_with_spin_orbit_eV_per_atom": -0.746, "band_gap_with_spin_orbit_eV": 0.0, "states_at_fermi_level_with_spin_orbit_per_eV_per_atom": 0.6, "dimensions_of_bonding": 3, "is_polar": true, "nearest_neighbours_Å": {"Ru–Ga": 2.53, "Pt–Ga": 2.56, "Sc–Ru": 2.72, "Sc–Pt": 2.79}, "neighbours": {"Sc1": "3 Ru (1 at 2.72 and 2 at 3.00 Å), 10 Ga (4 at 2.93, 2 at 3.10 and 4 at 3.20 Å), 2 Pt at 3.50 Å and 2 Sc at 3.65 Å", "Sc2": "3 Pt (1 at 2.79 and 2 at 2.95 Å), 10 Ga (4 at 2.93, 2 at 3.04 and 4 at 3.26 Å), 2 Ru at 3.47 Å and 2 Sc at 3.65 Å", "Ru": "6 Ga (2 at 2.53 and 4 at 2.57 Å) and 3 Sc (1 at 2.72 and 2 at 3.00 Å)", "Pt": "6 Ga (2 at 2.56 and 4 at 2.58 Å) and 3 Sc (1 at 2.79 and 2 at 2.95 Å)", "Ga1": "1 Pt at 2.56 Å, 2 Ru at 2.57 Å, 2 Ga at 2.59 and 2.63 Å and 5 Sc (2 at 2.93, 1 at 3.10 and 2 at 3.20 Å) [2 more Ga at 3.19 Å]", "Ga2": "1 Ru at 2.53 Å, 2 Pt at 2.58 Å, 2 Ga at 2.63 and 2.65 Å and 5 Sc (2 at 2.93, 1 at 3.04 and 2 at 3.26 Å) [2 more Ga at 3.19 Å]"}, "lowest_mixture_of_other_formulas": [{"formula": "ScPtGa", "space_group": "Pnma", "share_of_atoms": 0.312, "formation_energy_eV_per_atom": -1.152, "structure_is_from": "the Materials Project"}, {"formula": "RuGa2", "space_group": "Fddd", "share_of_atoms": 0.25, "formation_energy_eV_per_atom": -0.439, "structure_is_from": "the Materials Project"}, {"formula": "Sc2RuGa3", "space_group": "P6_3/mmc", "share_of_atoms": 0.25, "formation_energy_eV_per_atom": -0.709, "structure_is_by_analogy": true}, {"formula": "Sc3PtGa5", "space_group": "P-62m", "share_of_atoms": 0.188, "formation_energy_eV_per_atom": -0.868, "structure_is_by_analogy": true}], "energy_above_that_mixture_meV_per_atom": 60}, "notes_on_the_results": {"notes": ["No lower state came from starting with parallel or opposed spins."]}, "run_times": {"relaxation_and_ground_state": ["The learned potential PET-MAD, first guess at the structure, which DFT may not use (8 atoms): 12 s on 4 vCPUs (AMD EPYC).", "r²SCAN single point, 9 runs (8 atoms): from 10 s (300 k-points, light settings) to 32 s (750 k-points) on 4 vCPUs (AMD EPYC), summing to 2.5 min.", "r²SCAN single point, 4 runs (16 atoms, spin-polarised, light settings): from 17 s (120 k-points) to 29 s (160 k-points) on 16 vCPUs (AMD EPYC), summing to 90 s.", "r²SCAN relaxation (8 atoms, 288 k-points, 6 steps): 14 s on 16 vCPUs (AMD EPYC).", "r²SCAN single point with band energies (8 atoms, 320 k-points, bands at 286 k-points): 16 s on 16 vCPUs (AMD EPYC).", "r²SCAN single point with density of states (8 atoms, 162 k-points, 1,296-point k-mesh for the density of states): 12 s on 16 vCPUs (AMD EPYC).", "r²SCAN+SOC single point with density of states (8 atoms, 162 k-points, 1,296-point k-mesh for the density of states): 35 s on 16 vCPUs (AMD EPYC).", "Together these used 56 vCPU-minutes."]}}